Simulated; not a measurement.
{"subject": "A step of wet etching: the Si–P bond of SiH₂(OH)–PH₂, attacked in water by H₂O₂ with F⁻, as an oxidant, with 3 further water molecules", "context": "The cluster is a free molecule that stands for one site of phosphorus-doped silicon, with no lattice to hold it. The etchant is met in buffered HF with H₂O₂. Clusters and etchants are crossed systematically, so this needn't be a workable etch, and one step's rate isn't a film's etch rate.", "cluster_smiles": "O[SiH2:1][PH2:2]", "etchant_smiles": "[OH:3][OH:4].[F-]", "numbered_atoms": "1 is the centre, 2 leaves it, and 3 or an atom like it attacks, and parts from 4. Protons on N, O, S and halogens are free to move, so the names are of the starting forms.", "total_charge": -1, "method": {"search": "A learned potential (OrbMol-v2), with a correction for the solvent that we fitted to DFT, searched at random for the complexes, intermediates and saddles, with protons passing directly or by way of the other molecules. It kept only paths on which the named etchant breaks the named bond, though a water may bind the centre too, and which leave the cluster's other bonds whole. So an attack by another of the molecules, on another bond or on a capping group may be faster. Most of that search ran on a quicker network that we taught to copy the potential, which then refined the lowest. All structures are closed shells, so no path by way of radicals, or of the solid's own electrons and holes, was searched.", "structures_and_vibrations": "B3LYP-D4 in PySCF, in a C-PCM continuum of water with SMD's radii (but at least 2 Å for metals), then converged the lowest candidates, followed each saddle downhill to both its ends by relaxations in short steps, and gave the vibrations, by differences of its forces. Its basis is def2-SVP on H to F, and def2-TZVP on heavier atoms without the main groups' f functions, with diffuse functions on N, chalcogens and halogens. Every structure, vibration and energy here is from DFT or beyond. ", "energies": "Final energies are single points by PySCF, in the def2-TZVPD basis with density fitting, in SMD's continuum of water at 25 °C, with SMD18's radii for Br and I and at least 2 Å for each metal. Elements past Kr have def2's scalar-relativistic core potentials, and there is no other relativity, no spin–orbit coupling and no counterpoise correction. The second continuum is C-PCM, with 1.2 times the van der Waals radii (1.32 Å for H, and at least 2.4 Å for metals) and no surface tensions. The values in a vacuum are on the same structures. There most ions with two or more negative charges don't bind their last electrons, which only the basis holds in. CCSD(T) is a composite estimate of its basis limit in a vacuum, with ωB97M-V's solvation energy added: Hartree–Fock in quadruple zeta, MP2's correlation extrapolated from triple and quadruple zeta (both by PySCF), and Psi4's DLPNO-CCSD(T) less its local MP2 in triple zeta, with its normal cut-offs, but for a tight one on pairs and looser ones on triples. The bases are jun-cc-pV(n+d)Z for H, B to F and Al to Cl, cc-pwCVnZ for the d block, and aug-cc-pwCVnZ less its highest diffuse shell for the heavier p block, with core potentials from Cu on. The d block's outer cores and the heavier p block's d shells are correlated, and other cores are frozen. On 14 small reactions of ours, the local approximation was 0.014 eV (0.6% of their mean size) from canonical CCSD(T) on average, and at most 0.04 eV (3%), and bound every complex a little too weakly.", "charges_and_bond_orders": "Charges, Wiberg's bond orders (both in intrinsic atomic orbitals) and frontier levels are ωB97M-V's in SMD. Atoms are numbered by their lines in that point's own structure, and angles are in degrees.", "free_energies": "A free energy adds to each method's energy the zero-point and thermal terms of a rigid rotor and harmonic oscillator, with Grimme's free-rotor entropy for soft modes, at 1 mol/L. Each state is the lowest arrangement that was found for it, with no symmetry number or entropy of conformers, so values are for one bond. Changes of conformer and of hydrogen bonds, the moves of protons away from an intermediate's centre or within the reactants' and products' complexes, and a metal's uptake of water are all taken to be fast.", "barriers_and_rates": "The barrier is the largest rise in free energy along the path, from the separate reactants, their complex, or any intermediate that is reached before that rise's top. B3LYP-D4, with estimated thermal terms, judges which minima off the path are so reached. But where such a minimum seemed deep enough to raise the barrier, and its way in lay within about 30 kJ/mol of that top, ωB97M-V at 25 °C settles it for all methods. Every method's barrier is along the path that is lowest by ωB97M-V, which needn't be its own lowest. Rates are Eyring's, with no tunnelling or recrossing. The continuum is that of pure water at 25 °C at every temperature, which is a rough stand-in for a hot or concentrated bath, and its own entropy is counted in the energy. Bringing molecules together costs a gas's entropy here, so a barrier from the separate reactants probably grows too fast with temperature, by roughly 15 kJ/mol in 100 K, and these rates give no reliable activation energy."}, "known_errors": "These calculations missed their check against measurements, in every method. On 31 measured rates of molecules in water, ωB97M-V's barriers are 13 kJ/mol (17%) off on average, which is over a hundredfold in rate. It orders 49 of 53 clearly different pairs of molecules' rates rightly, but its differences are about as far off as the measured ones are large. Against 19 etch rates of Si, Ge and their compounds, each taken as one site's barrier, it's 27 kJ/mol (30%) off, and orders only 16 of 21 clear pairs rightly, so it doesn't predict selectivities. Its 22 activation energies are 30 kJ/mol (51%) too low on average. No molecule tested an oxidation, fluoride's attack on Si, or any bond of Si or Ge but Si–O, and nothing tested HfO₂, ZrO₂, a low-k film or any III–V compound but AlN. In our oxidations by peroxides, ωB97M-V is on average 14 kJ/mol (about 12% of the barrier) above CCSD(T) at 100 highest saddles whose O–O is over 1.7 Å, by up to 49, but on average level with it at 292 shorter ones. So a barrier with a long O–O is probably too high, and its choice between two mechanisms with unlike O–O lengths is unreliable. The products' complex is the lowest oxidised form that was found, which may lie further steps beyond the last saddle. In our own tests, three new searches in place of the one, with an earlier and less thorough way of following them up, moved 102 barriers by 4 kJ/mol (6%) on average, 13 of them by over 10, and by at most 26. Converging and vibrating the structures again in a triple-zeta basis on every atom moved 21 smaller cases' barriers by 1.2 kJ/mol (1.4%) on average, and by at most 4. The forces leave out the grid's response. Adding it, on a finer grid, moved 34 structures' free energies by 0.3 kJ/mol on average (0.4% of a typical barrier), and by at most 3.", "separate_reactants": {"about": "The zero of every level is the cluster alone at 1 mol/L, and the etchant together with its waters at 1 mol/L, each in the continuum. That leaves out the coming together of F⁻ and H₂O₂ from a dilute bath, whose free energy is −6 kJ/mol by ωB97M-V at 1 mol/L, from three waters round each. The etchant's waters are arranged as in a further search, for forms with fewer hydrogen bonds, whose softer vibrations lower the free energy. ", "cluster": {"centre": "Si2", "centre's_charge": 1.01, "centre's_neighbours": [{"atoms": "Si2–P3", "group": "PH₂, which leaves", "length_ang": 2.26, "bond_order": 0.98, "charge": -0.17}, {"atoms": "Si2–O1", "group": "OH", "length_ang": 1.663, "bond_order": 0.74, "charge": -0.91, "hydrogen_bonds_accepted": 0, "angle_from_the_leaving_atom": 115}, {"atoms": "Si2–H5", "group": "H", "length_ang": 1.486, "bond_order": 0.89, "charge": -0.18, "angle_from_the_leaving_atom": 107}, {"atoms": "Si2–H6", "group": "H", "length_ang": 1.48, "bond_order": 0.92, "charge": -0.16, "angle_from_the_leaving_atom": 109}], "highest_filled_eV": -9.436, "lowest_empty_eV": 1.012}, "etchant_with_its_waters": {"molecules": "H₂O₂ + F⁻ + 3 H₂O", "highest_filled_eV": -10.671, "imaginary_modes_counted_as_real_per_cm": ["10i"]}}, "mechanism": "oxidation in several steps", "lowest_path_found": [{"point": "the reactants' complex", "molecules": "SiH₅PO + H₂O₂ + F⁻ + 3 H₂O", "free_energy_at_25_C_kJ_per_mol": {"ωB97M-V": 27.1, "PBE0-D3(BJ)": 19.7, "r²SCAN-D4": 17.8, "LC-ωPBE-D3(BJ)": 29.3, "CCSD(T)": 29.4, "ωB97M-V in C-PCM": 24.0}, "energy_without_thermal_terms_by_ωB97M-V_kJ_per_mol": -50.2, "centre": "Si2", "centre's_charge": 0.99, "centre's_neighbours": [{"atoms": "Si2–P3", "group": "PH₂, which leaves", "length_ang": 2.264, "bond_order": 0.97, "charge": -0.18}, {"atoms": "Si2–O1", "group": "OH", "length_ang": 1.653, "bond_order": 0.76, "charge": -0.92, "hydrogen_bonds_accepted": 1, "angle_from_the_leaving_atom": 115}, {"atoms": "Si2–H11", "group": "H", "length_ang": 1.486, "bond_order": 0.9, "charge": -0.17, "angle_from_the_leaving_atom": 107}, {"atoms": "Si2–H12", "group": "H", "length_ang": 1.483, "bond_order": 0.92, "charge": -0.16, "angle_from_the_leaving_atom": 107}]}, {"point": "saddle 1", "what": "Between the two ends of its descents, Si2–O4 forms and H15 moves from O4 to F6.", "unstable_mode_per_cm": "73i", "that_mode_mostly_changes": ["F6–H15", "Si2–O4", "O4–H15"], "free_energy_at_25_C_kJ_per_mol": {"ωB97M-V": 71.4, "PBE0-D3(BJ)": 69.8, "r²SCAN-D4": 59.8, "LC-ωPBE-D3(BJ)": 77.5, "CCSD(T)": 75.0, "ωB97M-V in C-PCM": 58.4}, "energy_without_thermal_terms_by_ωB97M-V_kJ_per_mol": -3.9, "centre": "Si2", "centre's_charge": 1.02, "centre's_neighbours": [{"atoms": "Si2–P3", "group": "PH₂, which leaves", "length_ang": 2.28, "bond_order": 0.92, "charge": -0.21}, {"atoms": "Si2–O1", "group": "OH", "length_ang": 1.701, "bond_order": 0.67, "charge": -0.88, "hydrogen_bonds_accepted": 1, "angle_from_the_leaving_atom": 117}, {"atoms": "Si2–O4", "group": "OH(O)", "length_ang": 2.021, "bond_order": 0.3, "charge": -0.44, "hydrogen_bonds_accepted": 0, "angle_from_the_leaving_atom": 90}, {"atoms": "Si2–H11", "group": "H", "length_ang": 1.526, "bond_order": 0.81, "charge": -0.26, "angle_from_the_leaving_atom": 95}, {"atoms": "Si2–H12", "group": "H", "length_ang": 1.491, "bond_order": 0.85, "charge": -0.21, "angle_from_the_leaving_atom": 121}], "other_changing_bonds": [{"atoms": "O4–H15", "length_ang": 1.15, "bond_order": 0.48}, {"atoms": "F6–H15", "length_ang": 1.199, "bond_order": 0.35}]}, {"point": "intermediate 1", "what": "an adduct", "molecules": "SiH₆PO₃⁻ + HF + 3 H₂O", "free_energy_at_25_C_kJ_per_mol": {"ωB97M-V": 67.9, "PBE0-D3(BJ)": 65.6, "r²SCAN-D4": 55.6, "LC-ωPBE-D3(BJ)": 74.7, "CCSD(T)": 70.0, "ωB97M-V in C-PCM": 54.2}, "energy_without_thermal_terms_by_ωB97M-V_kJ_per_mol": -5.8, "centre": "Si2", "centre's_charge": 1.03, "centre's_neighbours": [{"atoms": "Si2–P3", "group": "PH₂, which leaves", "length_ang": 2.288, "bond_order": 0.9, "charge": -0.22}, {"atoms": "Si2–O1", "group": "OH", "length_ang": 1.708, "bond_order": 0.66, "charge": -0.88, "hydrogen_bonds_accepted": 1, "angle_from_the_leaving_atom": 117}, {"atoms": "Si2–O4", "group": "O(O)", "length_ang": 1.928, "bond_order": 0.36, "charge": -0.47, "hydrogen_bonds_accepted": 1, "angle_from_the_leaving_atom": 91}, {"atoms": "Si2–H11", "group": "H", "length_ang": 1.536, "bond_order": 0.79, "charge": -0.28, "angle_from_the_leaving_atom": 93}, {"atoms": "Si2–H12", "group": "H", "length_ang": 1.496, "bond_order": 0.84, "charge": -0.22, "angle_from_the_leaving_atom": 121}]}, {"point": "saddle 2", "what": "Between the two ends of its descents, P3–O5 forms, Si2–P3 breaks, O4–O5 breaks, H17 moves from F6 to O7 and H20 moves from O7 to O4.", "unstable_mode_per_cm": "404i", "that_mode_mostly_changes": ["O4–O5", "P3–O5"], "free_energy_at_25_C_kJ_per_mol": {"ωB97M-V": 98.2, "PBE0-D3(BJ)": 77.9, "r²SCAN-D4": 45.4, "LC-ωPBE-D3(BJ)": 119.8, "CCSD(T)": 87.8, "ωB97M-V in C-PCM": 85.7}, "energy_without_thermal_terms_by_ωB97M-V_kJ_per_mol": 27.0, "centre": "Si2", "centre's_charge": 1.14, "centre's_neighbours": [{"atoms": "Si2–P3", "group": "PH₂, which leaves", "length_ang": 2.487, "bond_order": 0.6, "charge": -0.3}, {"atoms": "Si2–O1", "group": "OH", "length_ang": 1.727, "bond_order": 0.6, "charge": -0.94, "hydrogen_bonds_accepted": 1, "angle_from_the_leaving_atom": 173}, {"atoms": "Si2–O5", "group": "O(O)", "length_ang": 1.727, "bond_order": 0.61, "charge": -0.57, "hydrogen_bonds_accepted": 1, "angle_from_the_leaving_atom": 77}, {"atoms": "Si2–H11", "group": "H", "length_ang": 1.487, "bond_order": 0.86, "charge": -0.22, "angle_from_the_leaving_atom": 88}, {"atoms": "Si2–H12", "group": "H", "length_ang": 1.494, "bond_order": 0.84, "charge": -0.23, "angle_from_the_leaving_atom": 85}], "other_changing_bonds": [{"atoms": "P3–O5", "length_ang": 2.684, "bond_order": 0.14}, {"atoms": "O4–O5", "length_ang": 1.63, "bond_order": 0.84}, {"atoms": "F6–H17", "length_ang": 1.077, "bond_order": 0.47}, {"atoms": "O7–H17", "length_ang": 1.289, "bond_order": 0.35}]}, {"point": "the products' complex", "molecules": "SiH₄O₂ + H₃PO + F⁻ + 3 H₂O", "free_energy_at_25_C_kJ_per_mol": {"ωB97M-V": -385.8, "PBE0-D3(BJ)": -378.7, "r²SCAN-D4": -396.2, "LC-ωPBE-D3(BJ)": -388.6, "CCSD(T)": -395.9, "ωB97M-V in C-PCM": -391.7}, "energy_without_thermal_terms_by_ωB97M-V_kJ_per_mol": -466.3, "centre": "Si2", "centre's_charge": 1.38, "centre's_neighbours": [{"atoms": "Si2–P3", "group": "PH₃(O), which leaves", "length_ang": 4.264, "bond_order": 0, "charge": 1.26}, {"atoms": "Si2–O1", "group": "OH", "length_ang": 1.636, "bond_order": 0.8, "charge": -0.97, "hydrogen_bonds_accepted": 0}, {"atoms": "Si2–O8", "group": "OH", "length_ang": 1.646, "bond_order": 0.77, "charge": -0.95, "hydrogen_bonds_accepted": 0}, {"atoms": "Si2–H11", "group": "H", "length_ang": 1.479, "bond_order": 0.89, "charge": -0.2}, {"atoms": "Si2–H12", "group": "H", "length_ang": 1.485, "bond_order": 0.84, "charge": -0.24}]}], "barrier": {"at_25_C_kJ_per_mol": {"ωB97M-V": 98.2, "PBE0-D3(BJ)": 77.9, "r²SCAN-D4": 59.8, "LC-ωPBE-D3(BJ)": 119.8, "CCSD(T)": 87.8, "ωB97M-V in C-PCM": 85.7}, "range_over_the_methods_kJ_per_mol": 60.0, "that_range_as_percent_of_ωB97M-V's_barrier": 61, "by_ωB97M-V_it_runs": "from the separate reactants to saddle 2", "its_parts_by_ωB97M-V_kJ_per_mol": {"energy_in_a_vacuum": -50.0, "the_continuum": 76.9, "zero_point_energy": 6.3, "thermal_enthalpy": -8.4, "minus_T_times_entropy": 73.3}, "the_same_rise_by_the_structures'_B3LYP-D4_kJ_per_mol": 83.4}, "rates": [{"celsius": 25, "barrier_by_ωB97M-V_kJ_per_mol": 98.2, "log10_of_the_rate_per_second_with_1_mol_per_L_of_etchant_with_its_parts_together": {"ωB97M-V": -4.4, "PBE0-D3(BJ)": -0.8, "r²SCAN-D4": 2.3, "LC-ωPBE-D3(BJ)": -8.2, "CCSD(T)": -2.6, "ωB97M-V in C-PCM": -2.2}}, {"celsius": 80, "barrier_by_ωB97M-V_kJ_per_mol": 111.1, "log10_of_the_rate_per_second_with_1_mol_per_L_of_etchant_with_its_parts_together": {"ωB97M-V": -3.6, "PBE0-D3(BJ)": -0.6, "r²SCAN-D4": 2.1, "LC-ωPBE-D3(BJ)": -6.8, "CCSD(T)": -2.0, "ωB97M-V in C-PCM": -1.7}}], "another_path": {"mechanism": "oxidation in several steps", "points": ["the reactants' complex", {"point": "saddle 3", "what": "Between the two ends of its descents, Si2–F6 forms.", "unstable_mode_per_cm": "80i", "that_mode_mostly_changes": ["Si2–F6"], "free_energy_at_25_C_kJ_per_mol": {"ωB97M-V": 56.8, "PBE0-D3(BJ)": 55.7, "r²SCAN-D4": 50.2, "LC-ωPBE-D3(BJ)": 62.8, "CCSD(T)": 60.9, "ωB97M-V in C-PCM": 49.6}, "energy_without_thermal_terms_by_ωB97M-V_kJ_per_mol": -17.2, "centre": "Si2", "centre's_charge": 1.02, "centre's_neighbours": [{"atoms": "Si2–P3", "group": "PH₂, which leaves", "length_ang": 2.288, "bond_order": 0.93, "charge": -0.21}, {"atoms": "Si2–O1", "group": "OH", "length_ang": 1.678, "bond_order": 0.71, "charge": -0.88, "hydrogen_bonds_accepted": 1, "angle_from_the_leaving_atom": 107}, {"atoms": "Si2–F6", "group": "F", "length_ang": 2.521, "bond_order": 0.1, "charge": -0.69, "hydrogen_bonds_accepted": 2, "angle_from_the_leaving_atom": 173}, {"atoms": "Si2–H11", "group": "H", "length_ang": 1.476, "bond_order": 0.89, "charge": -0.18, "angle_from_the_leaving_atom": 103}, {"atoms": "Si2–H12", "group": "H", "length_ang": 1.475, "bond_order": 0.9, "charge": -0.18, "angle_from_the_leaving_atom": 103}]}, {"point": "intermediate 2", "what": "an adduct", "molecules": "SiH₅POF⁻ + H₂O₂ + 3 H₂O", "free_energy_at_25_C_kJ_per_mol": {"ωB97M-V": 35.4, "PBE0-D3(BJ)": 35.4, "r²SCAN-D4": 30.4, "LC-ωPBE-D3(BJ)": 44.9, "CCSD(T)": 36.1, "ωB97M-V in C-PCM": 27.6}, "energy_without_thermal_terms_by_ωB97M-V_kJ_per_mol": -43.8, "centre": "Si2", "centre's_charge": 1.14, "centre's_neighbours": [{"atoms": "Si2–P3", "group": "PH₂, which leaves", "length_ang": 2.408, "bond_order": 0.75, "charge": -0.35}, {"atoms": "Si2–O1", "group": "OH", "length_ang": 1.713, "bond_order": 0.65, "charge": -0.85, "hydrogen_bonds_accepted": 2, "angle_from_the_leaving_atom": 95}, {"atoms": "Si2–F6", "group": "F", "length_ang": 1.787, "bond_order": 0.39, "charge": -0.64, "hydrogen_bonds_accepted": 1, "angle_from_the_leaving_atom": 178}, {"atoms": "Si2–H11", "group": "H", "length_ang": 1.489, "bond_order": 0.86, "charge": -0.22, "angle_from_the_leaving_atom": 90}, {"atoms": "Si2–H12", "group": "H", "length_ang": 1.489, "bond_order": 0.86, "charge": -0.22, "angle_from_the_leaving_atom": 90}]}, {"point": "saddle 4", "what": "Between the two ends of its descents, Si2–P3 breaks.", "unstable_mode_per_cm": "66i", "that_mode_mostly_changes": ["Si2–P3"], "free_energy_at_25_C_kJ_per_mol": {"ωB97M-V": 48.1, "PBE0-D3(BJ)": 48.7, "r²SCAN-D4": 41.7, "LC-ωPBE-D3(BJ)": 64.3, "CCSD(T)": 50.5, "ωB97M-V in C-PCM": 35.5}, "energy_without_thermal_terms_by_ωB97M-V_kJ_per_mol": -24.1, "centre": "Si2", "centre's_charge": 1.4, "centre's_neighbours": [{"atoms": "Si2–P3", "group": "PH₂, which leaves", "length_ang": 3.209, "bond_order": 0.19, "charge": -0.59}, {"atoms": "Si2–O1", "group": "OH", "length_ang": 1.636, "bond_order": 0.78, "charge": -0.94, "hydrogen_bonds_accepted": 0, "angle_from_the_leaving_atom": 85}, {"atoms": "Si2–F6", "group": "F", "length_ang": 1.652, "bond_order": 0.55, "charge": -0.62, "hydrogen_bonds_accepted": 0, "angle_from_the_leaving_atom": 174}, {"atoms": "Si2–H11", "group": "H", "length_ang": 1.471, "bond_order": 0.87, "charge": -0.21, "angle_from_the_leaving_atom": 79}, {"atoms": "Si2–H12", "group": "H", "length_ang": 1.472, "bond_order": 0.86, "charge": -0.21, "angle_from_the_leaving_atom": 72}]}, {"point": "intermediate 3", "what": "an intermediate with the bond broken and a new group on the centre", "molecules": "SiH₃OF + H₂O₂ + H₂P⁻ + 3 H₂O", "free_energy_at_25_C_kJ_per_mol": {"ωB97M-V": 35.4, "PBE0-D3(BJ)": 33.9, "r²SCAN-D4": 27.8, "LC-ωPBE-D3(BJ)": 49.5, "CCSD(T)": 34.5, "ωB97M-V in C-PCM": 24.7}, "energy_without_thermal_terms_by_ωB97M-V_kJ_per_mol": -23.8, "centre": "Si2", "centre's_charge": 1.43, "centre's_neighbours": [{"atoms": "Si2–P3", "group": "PH₂, which leaves", "length_ang": 4.03, "bond_order": 0, "charge": -0.58}, {"atoms": "Si2–O1", "group": "OH", "length_ang": 1.622, "bond_order": 0.84, "charge": -0.94, "hydrogen_bonds_accepted": 0, "angle_from_the_leaving_atom": 47}, {"atoms": "Si2–F6", "group": "F", "length_ang": 1.639, "bond_order": 0.58, "charge": -0.59, "hydrogen_bonds_accepted": 1, "angle_from_the_leaving_atom": 94}, {"atoms": "Si2–H11", "group": "H", "length_ang": 1.473, "bond_order": 0.89, "charge": -0.18, "angle_from_the_leaving_atom": 154}, {"atoms": "Si2–H12", "group": "H", "length_ang": 1.476, "bond_order": 0.87, "charge": -0.21, "angle_from_the_leaving_atom": 76}]}, {"point": "saddle 5", "what": "Between the two ends of its descents, P3–O4 forms, O4–O5 breaks and H10 moves from O1 to O5.", "unstable_mode_per_cm": "530i", "that_mode_mostly_changes": ["O4–O5", "P3–O4"], "free_energy_at_25_C_kJ_per_mol": {"ωB97M-V": 99.9, "PBE0-D3(BJ)": 90.3, "r²SCAN-D4": 51.6, "LC-ωPBE-D3(BJ)": 135.2, "CCSD(T)": 85.3, "ωB97M-V in C-PCM": 88.8}, "energy_without_thermal_terms_by_ωB97M-V_kJ_per_mol": 42.3, "centre": "Si2", "centre's_charge": 1.45, "centre's_neighbours": [{"atoms": "Si2–P3", "group": "PH₂, which leaves", "length_ang": 4.916, "bond_order": 0, "charge": -0.65}, {"atoms": "Si2–O1", "group": "OH", "length_ang": 1.619, "bond_order": 0.84, "charge": -0.94, "hydrogen_bonds_accepted": 0, "angle_from_the_leaving_atom": 91}, {"atoms": "Si2–F6", "group": "F", "length_ang": 1.632, "bond_order": 0.6, "charge": -0.6, "hydrogen_bonds_accepted": 0, "angle_from_the_leaving_atom": 101}, {"atoms": "Si2–H11", "group": "H", "length_ang": 1.474, "bond_order": 0.88, "charge": -0.2, "angle_from_the_leaving_atom": 138}, {"atoms": "Si2–H12", "group": "H", "length_ang": 1.476, "bond_order": 0.87, "charge": -0.21, "angle_from_the_leaving_atom": 27}], "other_changing_bonds": [{"atoms": "P3–O4", "length_ang": 2.789, "bond_order": 0.19}, {"atoms": "O4–O5", "length_ang": 1.646, "bond_order": 0.84}], "other_imaginary_modes_counted_as_real_per_cm": ["41i"]}, "the products' complex"], "barrier_at_25_C_kJ_per_mol": {"ωB97M-V": 99.9, "PBE0-D3(BJ)": 90.3, "r²SCAN-D4": 51.6, "LC-ωPBE-D3(BJ)": 135.2, "CCSD(T)": 85.3, "ωB97M-V in C-PCM": 88.8}}, "net_reaction": {"about": "That bond's reaction with the neutral reagent, between separate molecules in the continuum with no explicit water, each at 1 mol/L but for water, which is pure. The path's own products may differ from these, as by taking up water. Against eight measured equilibria, ωB97M-V's net reactions are 28 kJ/mol (109%) too favourable for the four in which HF replaces a borate's OH, and 6 (47%) off on average for the rest.", "smiles": "OO + O[SiH2]P >> O + O[SiH2]OP", "free_energy_at_25_C_kJ_per_mol": {"ωB97M-V": -398.9, "PBE0-D3(BJ)": -376.8, "r²SCAN-D4": -383.6, "LC-ωPBE-D3(BJ)": -389.7, "CCSD(T)": -404.4, "ωB97M-V in C-PCM": -402.4}, "energy_without_thermal_terms_by_ωB97M-V_kJ_per_mol": -413.6}, "other_saddles_or_held_points": {"about": "These are the structures' own B3LYP-D4 energies, with no thermal terms, above the reactants' complex. None is on the paths above.", "list": [{"between": ["the products' complex", "an adduct, after the oxidant has split"], "is_a_saddle": true, "energy_kJ_per_mol": -341.7, "changing_bonds_ang": ["Si–P 2.98"]}, {"between": ["an intermediate with the bond whole, after the oxidant has split", "an adduct, after the oxidant has split"], "is_a_saddle": true, "energy_kJ_per_mol": -302.2, "changing_bonds_ang": ["Si–F 2.16"]}, {"between": ["intermediate 3", "a side reaction's product"], "is_a_saddle": true, "energy_kJ_per_mol": 52.5, "changing_bonds_ang": ["P–H 1.74", "O–H 1.24"]}, {"between": ["the reactants' complex", "an intermediate with the bond whole, after the oxidant has split"], "is_a_saddle": true, "energy_kJ_per_mol": 80.9, "changing_bonds_ang": ["P–O 2.31", "O–O 1.74"]}, {"between": ["the reactants' complex", "the products' complex"], "is_a_saddle": true, "energy_kJ_per_mol": 85.7, "changing_bonds_ang": ["Si–P 2.49", "P–O 2.64", "O–O 1.68", "O–H 1.46", "F–H 1.00"]}]}, "starts_in_the_search": 6492, "series": ["SiH₂(OH) bound to a dopant, in which what changes is the group that leaves", "SiH₂(OH)–PH₂ with each etchant"], "structures_ang": {"the separate cluster": ["O -0.618 0.122 1.534", "Si -0.725 0.323 -0.113", "P 1.170 -0.097 -1.269", "H -0.340 -0.743 1.875", "H -1.784 -0.552 -0.681", "H -1.094 1.745 -0.291", "H 2.025 0.583 -0.359", "H 1.367 -1.383 -0.695"], "the reactants' complex": ["O 1.740 0.648 0.618", "Si 1.089 0.958 2.105", "P -1.128 1.415 2.105", "O -0.522 -0.051 -2.593", "O 0.623 -0.908 -2.787", "F 1.270 -1.584 -0.409", "O -2.464 -1.352 -1.019", "O -0.776 -2.531 0.893", "O 0.692 2.075 -1.497", "H 1.567 -0.271 0.209", "H 1.296 -0.201 3.012", "H 1.789 2.149 2.642", "H -1.479 0.303 1.293", "H -1.058 2.342 1.028", "H -0.118 0.784 -2.216", "H 0.853 -1.205 -1.851", "H -1.941 -1.782 -0.306", "H -1.791 -0.880 -1.554", "H 0.038 -2.182 0.437", "H -0.833 -2.034 1.722", "H 0.034 2.672 -1.107", "H 1.116 1.633 -0.722"], "saddle 1": ["O -1.733 -1.142 0.514", "Si -2.050 0.519 0.325", "P -2.632 1.240 -1.758", "O -0.103 0.577 -0.217", "O 0.262 -0.095 -1.441", "F 1.118 2.580 -0.283", "O 2.276 -1.419 -0.235", "O 3.405 1.172 0.147", "O 0.525 -2.140 1.685", "H -2.519 -1.639 0.785", "H -3.485 0.444 0.838", "H -1.499 1.466 1.336", "H -1.616 2.205 -1.981", "H -3.607 2.166 -1.300", "H 0.452 1.582 -0.257", "H 1.023 -0.653 -1.126", "H 1.714 -1.781 0.502", "H 2.713 -2.181 -0.644", "H 3.075 0.257 0.036", "H 2.611 1.732 -0.008", "H -0.308 -1.799 1.272", "H 0.378 -3.090 1.807"], "intermediate 1": ["O -1.705 -1.162 0.506", "Si -1.999 0.509 0.302", "P -2.665 1.217 -1.770", "O -0.143 0.611 -0.212", "O 0.224 -0.069 -1.436", "F 1.112 2.601 -0.249", "O 2.245 -1.413 -0.244", "O 3.442 1.121 0.161", "O 0.533 -2.140 1.703", "H -2.500 -1.642 0.779", "H -3.445 0.412 0.810", "H -1.509 1.474 1.334", "H -1.659 2.176 -2.061", "H -3.616 2.154 -1.286", "H 0.490 1.705 -0.235", "H 0.979 -0.632 -1.116", "H 1.698 -1.777 0.502", "H 2.677 -2.173 -0.662", "H 3.080 0.218 0.040", "H 2.670 1.707 0.021", "H -0.302 -1.808 1.283", "H 0.394 -3.090 1.829"], "saddle 2": ["O 0.188 -0.341 -2.237", "Si 1.515 -0.006 -1.183", "P 3.211 0.623 0.524", "O -0.726 1.673 -0.889", "O 0.741 1.265 -0.307", "F -2.712 -1.601 0.676", "O -2.239 0.688 1.049", "O 0.011 1.269 2.404", "O -1.347 -2.514 -1.474", "H -0.353 -1.126 -1.982", "H 2.483 0.404 -2.233", "H 1.678 -1.389 -0.640", "H 3.164 2.030 0.720", "H 2.576 0.305 1.755", "H -0.739 1.007 -1.624", "H 0.420 1.260 1.507", "H -2.485 -0.562 0.852", "H -1.551 0.787 1.757", "H 0.517 0.617 2.912", "H -1.754 1.056 0.249", "H -1.838 -2.223 -0.672", "H -0.762 -3.222 -1.164"], "the products' complex": ["O -2.161 1.212 1.256", "Si -2.331 0.084 0.083", "P 1.106 -2.199 -0.988", "O 1.707 1.292 0.143", "O 1.864 -1.492 0.111", "F 0.129 1.570 2.208", "O 0.830 -0.951 2.707", "O -2.118 0.662 -1.443", "O 0.299 1.611 -2.119", "H -1.235 1.373 1.648", "H -3.729 -0.399 0.118", "H -1.376 -1.025 0.333", "H 0.146 -3.115 -0.527", "H 1.927 -2.951 -1.848", "H 1.115 1.450 0.928", "H -1.223 1.017 -1.705", "H 0.393 -1.340 -1.842", "H 0.555 -0.010 2.577", "H 1.172 -1.214 1.828", "H 1.835 0.318 0.134", "H 0.254 2.557 -2.323", "H 0.839 1.549 -1.281"], "saddle 3": ["O 1.056 0.157 -0.894", "Si 0.241 -0.608 -2.146", "P 1.628 -0.616 -3.965", "O -0.548 -1.939 2.448", "O -0.590 -2.574 1.147", "F -1.485 -0.736 -0.313", "O -1.897 1.676 0.406", "O -0.269 2.184 2.512", "O 1.256 -0.039 1.882", "H 1.915 0.529 -1.145", "H -0.934 0.143 -2.630", "H 0.014 -2.044 -1.894", "H 2.787 -1.079 -3.283", "H 1.984 0.760 -3.902", "H 0.166 -1.250 2.321", "H -0.984 -1.847 0.555", "H -2.845 1.756 0.587", "H -1.758 0.717 0.131", "H -0.925 2.025 1.783", "H -0.764 2.037 3.332", "H 1.180 -0.023 0.902", "H 0.772 0.773 2.168"], "intermediate 2": ["O 1.011 0.425 -0.675", "Si 0.500 -0.805 -1.753", "P 2.419 -0.651 -3.199", "O -1.208 -0.937 2.511", "O -1.171 -2.093 1.648", "F -0.952 -0.960 -0.723", "O -2.847 1.026 1.448", "O -0.846 2.434 0.055", "O 1.227 -0.011 2.027", "H 1.845 0.837 -0.948", "H -0.389 -0.464 -2.898", "H 0.837 -2.225 -1.455", "H 3.475 -0.671 -2.242", "H 2.481 0.757 -3.408", "H -0.278 -0.565 2.423", "H -1.123 -1.692 0.741", "H -2.312 0.287 1.822", "H -3.455 0.602 0.824", "H -0.209 1.736 -0.206", "H -1.561 1.950 0.523", "H 1.164 0.165 1.056", "H 1.391 0.855 2.431"], "saddle 4": ["O -1.110 -2.516 1.048", "Si -0.211 -2.643 2.409", "P 1.400 -0.135 1.221", "O -1.358 0.846 0.115", "O -1.628 -0.389 -0.573", "F -1.008 -3.866 3.182", "O -0.024 -0.161 -2.688", "O -1.057 3.060 -1.525", "O 1.471 1.863 -1.580", "H -1.170 -1.699 0.496", "H 1.123 -3.234 2.225", "H -0.330 -1.531 3.365", "H 2.049 0.684 2.189", "H 2.543 -0.256 0.378", "H -0.413 0.696 0.476", "H -1.047 -0.334 -1.392", "H 0.606 0.535 -2.369", "H 0.515 -0.959 -2.801", "H -1.290 2.300 -0.943", "H -1.213 3.849 -0.984", "H 1.470 1.439 -0.689", "H 0.681 2.449 -1.563"], "intermediate 3": ["O 1.044 -1.729 2.993", "Si -0.373 -1.189 3.570", "P 1.724 -0.420 0.216", "O -0.756 1.650 -0.062", "O -1.747 0.897 -0.788", "F -1.606 -1.902 2.759", "O -0.994 1.431 -3.286", "O -1.732 -1.850 -0.205", "O 1.658 1.276 -2.687", "H 1.352 -1.344 2.093", "H -0.520 -1.616 4.972", "H -0.573 0.258 3.359", "H 3.101 -0.057 0.199", "H 1.875 -1.510 -0.687", "H 0.043 1.045 -0.067", "H -1.530 1.107 -1.745", "H -0.013 1.434 -3.137", "H -1.214 2.335 -3.556", "H -1.701 -0.887 -0.394", "H -1.730 -1.908 0.764", "H 1.638 0.834 -1.797", "H 2.053 2.145 -2.515"], "saddle 5": ["O -0.994 -2.929 0.655", "Si -0.545 -2.972 2.210", "P 1.405 1.526 1.839", "O -0.759 0.357 0.525", "O -1.546 -0.671 -0.492", "F -1.829 -2.677 3.173", "O -0.037 -0.314 -2.732", "O -1.009 2.766 -0.779", "O 1.151 2.129 -2.330", "H -1.194 -2.050 0.188", "H -0.107 -4.342 2.532", "H 0.444 -1.935 2.564", "H 2.092 1.781 0.613", "H 2.135 0.324 2.089", "H 0.192 0.085 0.542", "H -1.006 -0.534 -1.317", "H 0.464 0.533 -2.621", "H 0.642 -1.004 -2.789", "H -0.928 1.941 -0.238", "H -0.871 3.490 -0.150", "H 1.891 2.029 -1.712", "H 0.408 2.468 -1.769"]}, "run_times": ["search by a learned potential (OrbMol-v2) plus a model of solvation, 2 runs (14 to 22 atoms): 355 to 1,645 s each on 16 vCPUs (AMD EPYC).", "convergence of saddles, with the descents to their ends, by B3LYP-D4 in C-PCM water, in PySCF, 17 runs (22 atoms): 52 to 695 s each on 8 vCPUs (AMD EPYC, Intel Xeon).", "relaxation of the lowest candidates by B3LYP-D4 in C-PCM water, in PySCF, 6 runs (22 atoms): 49 to 433 s each on 8 vCPUs (AMD EPYC, Intel Xeon).", "vibrations by B3LYP-D4 in C-PCM water, in PySCF, 10 runs (22 atoms): 506 to 708 s each on 16 vCPUs (AMD EPYC, Intel Xeon).", "def2-TZVPD single points in PySCF, in four functionals in SMD water, and in ωB97M-V also in C-PCM and a vacuum, 19 runs (3 to 22 atoms): 18 to 756 s each on 4 vCPUs (AMD EPYC, Intel Xeon).", "search by a learned potential (OrbMol-v2) plus a model of solvation, 4 runs (3 to 9 atoms): 10 to 128 s each on 4 vCPUs (AMD EPYC).", "relaxation of the lowest candidates by B3LYP-D4 in C-PCM water, in PySCF, 5 runs (3 to 14 atoms): 17 to 152 s each on 4 vCPUs (AMD EPYC, Intel Xeon).", "vibrations by B3LYP-D4 in C-PCM water, in PySCF, 5 runs (3 to 14 atoms): 7 to 247 s each on 4 vCPUs (AMD EPYC, Intel Xeon)."]}